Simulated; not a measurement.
{"subject": "Segregation of Ni to the coincidence interface of Rh(111) with Ti(0001)", "series": ["Guests at the coincidence interface of Rh(111) with Ti(0001), in which the guest changes", "Ni at the interfaces of Rh (fcc), in which the other material or the faces that meet changes"], "method": "Plane-wave PAW r²SCAN, at a cutoff of 480 eV, with no spin–orbit coupling, zero-point energy or entropy. The periodic cell has 148 sites and one guest for every 1.00 nm² of the interface, 10.7 Å from its images. Its size is fixed, and its second interface, whose atoms are held, is 13.2 Å away across the Rh. The learned potential PET-MAD proposed forms at the interface from 27 starts. r²SCAN relaxed 7 of those forms, mostly the likeliest to be lowest. The perfect crystal, in a cell of 108 sites, was searched likewise. The starts had the guest both on sites and in holes, and an atom that it replaces goes to the perfect crystal. A guest beside a vacancy wasn't tried, and a large one may lie lower there. Nor was it tried on the sites of the Ti or inside that, where it may lie lower. Relaxations ran to 0.015 eV/Å, looser than the program's default, on 4 k-points with a Gaussian smearing of 0.25 eV. Each energy is a single point on 25 k-points, at a smearing of 0.15 eV, with a search for lower electronic states, extrapolated to no smearing. In those the program solves a few k-points and interpolates to the rest, which isn't its default, and the search's trials take a coarser mesh. The other cells' meshes are about as dense. The other methods are such single points on r²SCAN's lowest structures, scaled to their own volume of Rh: PBEsol (360 eV, lengths × 0.9943) and RPBE (360 eV, lengths × 1.0142). Neighbours are an element's atoms up to 1.25 times as far as its nearest. A Bader charge is left out where the program warned that the basins are ill-defined. A segregation energy is a form's energy less that of the guest's lowest form in the perfect crystal, so a negative one means that the interface binds it. Whether the guest would dissolve or precipitate isn't tested.", "known_errors": "In our tests on 6 cases at interfaces, twice the area moved the lowest segregation energy by 0.04 eV on average (8% of the mean size, and at most 0.11 eV), and the change in the work of separation by 0.07 eV on average (8% of the mean size, and at most 0.18 eV). Harder searches on other potentials found a form over 0.05 eV lower, in the bulk or at the interface, in none of 20 random cases, and on the faces in 4 of 20. None of those tests had a compound wire or SiO2. ", "lab_check": "Too few measurements could be compared to pass or fail our segregation energies at interfaces. Against the only one, a loosely measured enthalpy at Al's interface with Al₂O₃, r²SCAN bound the guest too weakly, by 57% of the measured size.", "clean_interface": {"method": "r²SCAN", "surface_cells_of_wire_and_partner": [16, 13], "angle_between_their_shortest_lattice_vectors_deg": 13.9, "wire_strain_percent": 0, "partner_principal_strains_percent": [1.6, 1.6], "wire_thickness_A": 13.2, "partner_thickness_A": 9.0, "wire_atoms_in_a_full_layer": 16, "wire_atoms_added_at_the_interface": 0, "wires_outer_layers": [{"atoms": 16, "spacing_from_the_partners_first_layer_A": 2.08}], "pairs_across_the_interface": {"Rh-Ti": {"shortest_A": 2.28, "within_3.62_A": {"pairs_per_nm2": 54.0, "mean_A": 2.86}}}, "work_of_separation_J_m2": 5.47, "work_of_parting_one_layer_within_the_wire_J_m2": 3.25, "found_by": "learned potentials' searches over translations and the number of the wire's atoms, with the lowest forms relaxed in r²SCAN. The orientation and termination were chosen, and the interface was kept sharp."}, "doubts": ["Some of these results are doubtful; see the notes after them."], "in_the_perfect_crystal": [{"form": "in place of Rh", "r²SCAN": {"site_without_the_guest": {"neighbours": "12 Rh at a mean 2.69 Å", "Voronoi_volume_A3": 13.7}, "guest_to_neighbours_A": {"Rh": [2.67, 2.67, 2.67, 2.67, 2.67, 2.67, 2.67, 2.67, 2.67, 2.67, 2.67, 2.67]}, "guest_Voronoi_volume_A3": 13.4, "largest_move_of_the_host_A": 0.02, "guest_Bader_charge_e": 0.26, "guest_Hirshfeld_moment_muB": 0.87}, "PBEsol": {"guest_Hirshfeld_moment_muB": 0.0}, "RPBE": {"guest_Hirshfeld_moment_muB": 0.0}}], "at_the_interface": [{"form": "in place of Rh, 1.1 Å from the plane", "such_places_per_nm2": 3.0, "r²SCAN": {"site_without_the_guest": {"neighbours": "1 Ti at a mean 2.28 Å and 9 Rh at a mean 2.69 Å", "Voronoi_volume_A3": 13.9}, "guest_to_neighbours_A": {"Ti": [2.27], "Rh": [2.5, 2.53, 2.53, 2.61, 2.62, 2.64, 2.65, 2.69, 2.7]}, "guest_Voronoi_volume_A3": 12.8, "largest_move_of_the_host_A": 0.24, "guest_Hirshfeld_moment_muB": 0.0, "segregation_energy_eV": -0.15}, "PBEsol": {"guest_Hirshfeld_moment_muB": 0.0}, "RPBE": {"guest_Hirshfeld_moment_muB": 0.0}}, {"form": "in place of Rh, 3.4 Å from the plane (the tightest site)", "such_places_per_nm2": 1.0, "r²SCAN": {"site_without_the_guest": {"neighbours": "12 Rh at a mean 2.69 Å", "Voronoi_volume_A3": 13.7}, "guest_to_neighbours_A": {"Rh": [2.61, 2.61, 2.61, 2.66, 2.67, 2.67, 2.67, 2.67, 2.67, 2.71, 2.72, 2.72]}, "guest_Voronoi_volume_A3": 13.4, "largest_move_of_the_host_A": 0.07, "guest_Bader_charge_e": 0.22, "guest_Hirshfeld_moment_muB": 0.65, "segregation_energy_eV": -0.14}}, {"form": "in place of Rh, 3.3 Å from the plane", "such_places_per_nm2": 3.0, "r²SCAN": {"site_without_the_guest": {"neighbours": "12 Rh at a mean 2.70 Å", "Voronoi_volume_A3": 13.9}, "guest_to_neighbours_A": {"Rh": [2.61, 2.61, 2.63, 2.65, 2.66, 2.66, 2.68, 2.68, 2.7, 2.72, 2.76, 2.79]}, "guest_Voronoi_volume_A3": 13.6, "largest_move_of_the_host_A": 0.08, "guest_Bader_charge_e": 0.24, "guest_Hirshfeld_moment_muB": 0.76, "segregation_energy_eV": -0.11}}, {"form": "in place of Rh, 3.3 Å from the plane", "such_places_per_nm2": 3.0, "r²SCAN": {"site_without_the_guest": {"neighbours": "12 Rh at a mean 2.70 Å", "Voronoi_volume_A3": 13.9}, "guest_to_neighbours_A": {"Rh": [2.62, 2.65, 2.65, 2.66, 2.67, 2.67, 2.68, 2.69, 2.69, 2.7, 2.71, 2.75]}, "guest_Voronoi_volume_A3": 13.6, "largest_move_of_the_host_A": 0.06, "guest_Bader_charge_e": 0.23, "guest_Hirshfeld_moment_muB": 0.74, "segregation_energy_eV": -0.1}}, {"form": "in place of Rh, 3.3 Å from the plane", "such_places_per_nm2": 3.0, "r²SCAN": {"site_without_the_guest": {"neighbours": "12 Rh at a mean 2.71 Å", "Voronoi_volume_A3": 14.0}, "guest_to_neighbours_A": {"Rh": [2.65, 2.65, 2.65, 2.66, 2.67, 2.67, 2.67, 2.68, 2.68, 2.7, 2.76, 2.79]}, "guest_Voronoi_volume_A3": 13.7, "largest_move_of_the_host_A": 0.04, "guest_Bader_charge_e": 0.25, "guest_Hirshfeld_moment_muB": 0.82, "segregation_energy_eV": -0.08}}, {"form": "in place of Rh, 1.0 Å from the plane (the roomiest site)", "such_places_per_nm2": 3.0, "r²SCAN": {"site_without_the_guest": {"neighbours": "3 Ti at a mean 2.71 Å and 9 Rh at a mean 2.72 Å", "Voronoi_volume_A3": 14.1}, "guest_to_neighbours_A": {"Ti": [2.46, 2.76], "Rh": [2.56, 2.61, 2.64, 2.65, 2.67, 2.7, 2.7, 2.71, 2.75]}, "guest_Voronoi_volume_A3": 13.6, "largest_move_of_the_host_A": 0.09, "guest_Hirshfeld_moment_muB": 0.0, "segregation_energy_eV": 0.11}}], "lowest_form": {"segregation_energy_eV": {"r²SCAN": -0.15, "PBEsol": -0.23, "RPBE": -0.15}, "agreement": "The methods agree on the sign. In r²SCAN, PBEsol and RPBE the interface binds the guest. They span 0.08 eV, or 35% of the largest."}, "cohesion": {"method": "The cell is parted between its two materials by 13 Å of vacuum, with a dipole correction, and relaxed. The change in the work of separation is the guest's energy on the faces less that in its lowest form at the interface (Rice and Wang's measure), so a positive one strengthens it and a negative one embrittles it. This is ideal brittle parting, with no plasticity, and it matters only as far as the guest gathers there. r²SCAN relaxed 4 of the potential's forms on the faces. The two materials stay joined at the cell's second interface.", "lab_check": "This sort missed its lab check, of the sign of a guest's effect on adhesion. With the guest in the lowest form that counted on either face, r²SCAN (in some cases r²SCAN+rVV10) had the right sign in 12 of 13 cases where it lowers a measured adhesion, and in 6 of 11 where it raises one (3 of 11 before we found values on oxides' faces unsound, and stopped counting them). With the guest kept on the wire's face those were 9 of 13 and 9 of 11. Most of the measurements are loose, and a bare face can be far more reactive than a real one.", "doubts": ["Some of these results are doubtful; see the notes after them."], "with_the_guest_on_the_face_of_the_wire": {"form": "in place of Rh, 2.1 Å beneath the outermost plane of the face of Rh", "r²SCAN": {"site_without_the_guest": {"neighbours": "12 Rh at a mean 2.68 Å", "Voronoi_volume_A3": 13.6}, "guest_to_neighbours_A": {"Rh": [2.59, 2.6, 2.6, 2.67, 2.67, 2.67, 2.68, 2.68, 2.68, 2.68, 2.68, 2.68]}, "guest_Voronoi_volume_A3": 13.2, "largest_move_of_the_host_A": 0.05, "guest_Bader_charge_e": 0.33, "guest_Hirshfeld_moment_muB": 1.0, "change_in_work_function_eV": -0.01, "segregation_energy_eV": -0.2}, "PBEsol": {"guest_Hirshfeld_moment_muB": 0.0}, "RPBE": {"guest_Hirshfeld_moment_muB": 0.58}, "change_in_work_of_separation_eV_per_guest": {"r²SCAN": -0.05, "PBEsol": 0.15, "RPBE": 0.06}}, "with_the_guest_on_the_face_of_the_other_material": {"form": "added, 1.6 Å beyond the outermost plane of the face of Ti", "r²SCAN": {"guest_to_neighbours_A": {"Ti": [2.36, 2.37, 2.38]}, "largest_move_of_the_host_A": 0.08, "guest_Hirshfeld_moment_muB": 0.25, "change_in_work_function_eV": 0.04}, "PBEsol": {"guest_Hirshfeld_moment_muB": 0.0}, "RPBE": {"guest_Hirshfeld_moment_muB": 0.01}}, "notes_on_the_results": {"doubts": ["In r²SCAN, PBEsol and RPBE, on the faces, the cell without the guest is magnetic, and the guest can change its moments.", "The clean Rh parts more easily within itself, so this isn't where the joint would break, and its own atoms may also gain by staying on the other face."]}}, "structure": {"about": "The lowest form at the interface, relaxed in r²SCAN, in Å, from the guest outwards. The interface is normal to z.", "cell": [[10.749, 0.0, 0.0], [-5.375, 9.309, 0.0], [-5.375, 3.103, 22.149]], "atoms": "Ni 0.00 0.00 0.00; Ti 0.12 -0.37 2.23; Rh -1.35 0.77 -1.97; Rh 1.36 0.74 -2.00; Rh -0.01 -1.57 -1.99; Rh 2.59 -0.15 0.26; Rh -1.35 -2.23 0.33; Rh -1.24 2.30 0.35; Rh 1.44 2.20 0.28; Rh -2.67 0.06 0.36; Rh 1.24 -2.38 0.29; Rh 0.05 3.08 -1.95; Ti -2.05 1.77 2.45; Ti 0.76 2.62 2.43; Rh -2.70 -1.56 -1.93; Rh 2.69 -1.62 -1.96; Ti -2.77 -1.15 2.42; Ti 3.06 0.53 2.40; Ti 2.26 -2.38 2.39; Ti -0.72 -3.25 2.39; Rh 0.01 1.54 -4.14; Rh -1.35 -0.79 -4.14; Rh 1.35 -0.81 -4.15; Rh -2.66 3.08 -1.92; Rh -4.04 0.74 -1.92; Rh 4.03 0.71 -1.94; Rh -1.34 -3.88 -1.92; Rh 2.72 3.08 -1.93; Rh 1.35 -3.92 -1.93; Rh 0.11 4.58 0.36; Rh -4.00 2.32 0.36; Rh -4.02 -2.34 0.39; Rh 4.00 -2.45 0.36; Ti 1.31 0.83 4.61; Ti -1.51 0.13 4.63; Ti 0.48 -2.00 4.63; Rh -2.69 1.54 -4.13; Rh 2.71 1.53 -4.14; Rh 0.01 -3.13 -4.14; Rh 5.32 -0.08 0.37; Rh -2.70 4.59 0.37; Ti -1.21 4.76 2.39; Ti -4.81 1.12 2.40; Ti -0.78 3.05 4.71; Rh -1.33 3.86 -4.13; Rh 1.37 3.87 -4.12; Rh -2.68 -3.11 -4.12; Rh -4.03 -0.79 -4.12; Rh 4.04 -0.81 -4.13; Rh 2.70 -3.14 -4.13; Ti 5.11 -1.71 2.42; Ti 3.42 -1.26 4.67; Rh 5.38 -1.60 -1.92; Ti -2.39 -2.76 4.68; Rh 4.06 -3.92 -1.93; Ti -4.06 3.98 2.47; Rh 0.00 -0.01 -6.31; Ti 2.15 3.69 4.68; Ti -3.63 2.29 4.73; Ti -4.42 -0.56 4.68; Rh -5.36 3.06 -1.92; Rh 1.36 2.33 -6.30; Rh 2.70 -0.02 -6.31; Rh -1.33 2.33 -6.31; Rh -2.68 -0.01 -6.32; Rh 1.34 -2.35 -6.32; Rh -1.35 -2.35 -6.32; Rh -4.02 3.85 -4.13; Rh -5.36 1.53 -4.12; Ti 0.10 -0.40 6.97; Rh -6.66 2.22 0.34; Rh -5.36 4.59 0.37; Ti -1.93 1.72 7.00; Ti 0.90 2.49 6.98; Rh 5.39 -3.13 -4.12; Ti -2.82 5.19 4.71; Ti 3.00 0.37 6.98; Ti -2.76 -1.09 7.02; Ti 2.16 -2.46 6.99; Ti -0.71 -3.26 7.02; Rh -4.02 2.32 -6.32; Rh 4.05 2.31 -6.31; Rh 4.04 -2.34 -6.31; Rh 0.00 -4.68 -6.32; Ti 5.45 -3.44 4.67; Rh 6.74 -3.90 -1.92; Ti -7.00 3.31 2.41; Ti -6.48 1.58 4.70; Rh 2.69 -4.66 -6.32; Rh 5.39 -0.02 -6.32; Ti 7.05 -3.90 2.42; Ti -1.18 4.66 7.03; Rh 1.35 0.78 -8.45; Ti -4.85 1.08 7.03; Ti -5.71 4.43 4.72; Rh -0.03 -1.57 -8.49; Rh -1.33 0.81 -8.49; Rh -6.70 3.86 -4.12; Ti 5.06 -1.78 7.03; Ti -4.03 3.92 7.06; Rh 2.66 -1.56 -8.49; Rh 0.01 3.14 -8.48; Rh -2.69 -1.54 -8.52; Rh -7.97 4.62 0.37; Ti 1.34 0.79 9.23; Rh 2.72 3.08 -8.49; Ti -1.48 0.03 9.31; Rh 4.07 0.75 -8.49; Rh -4.01 0.79 -8.52; Rh 1.33 -3.89 -8.51; Rh -2.68 3.13 -8.51; Rh -1.34 -3.90 -8.52; Rh 5.38 -4.65 -6.31; Rh 6.72 -2.34 -6.31; Ti 0.41 -2.12 9.29; Ti -0.71 3.05 9.29; Ti 3.42 -1.27 9.31; Ti -2.43 -2.86 9.28; Ti -3.46 2.20 9.30; Rh 4.01 -3.87 -8.52; Rh 5.37 -1.56 -8.52; Ti -4.36 -0.66 9.28; Ti -6.98 3.20 7.01; Rh -5.35 3.09 -8.52; Rh 1.24 -0.73 -10.68; Rh 0.08 1.64 -10.68; Rh -1.40 -0.68 -10.77; Ti 0.08 5.89 9.28; Ti -2.85 5.24 9.30; Rh 2.72 1.47 -10.68; Rh -2.61 1.64 -10.80; Rh -0.09 -3.09 -10.81; Rh 8.07 -4.67 -6.31; Ti -6.42 1.44 9.29; Rh 3.99 -0.85 -10.77; Rh 2.59 -3.06 -10.80; Rh 6.74 -3.88 -8.51; Ti -5.78 4.25 9.30; Rh 5.42 1.49 -10.81; Rh 1.35 -5.41 -10.83; Rh 5.41 -3.08 -10.81; Ti -9.03 5.33 7.03; Rh 4.08 -5.33 -10.81; Rh 6.71 -0.79 -10.81; Ti -8.65 3.62 9.31; Rh 8.04 -3.06 -10.81; Rh 6.82 -5.40 -10.77; Rh 9.43 -5.52 -10.80"}, "notes_on_the_results": {"doubts": ["Some forms at the interface were set aside, since their host stayed below the clean cell's energy without the guest. So that cell isn't its own lowest form."]}, "run_times": ["relaxations with the learned potential PET-MAD, which propose the guest's sites, 3 runs (108 to 148 atoms): 131 to 241 s each on 16 vCPUs (AMD EPYC).", "r²SCAN relaxation, 6 runs (108 to 148 atoms): 153 to 1,480 s each on 8 vCPUs (AMD EPYC, Intel Xeon).", "r²SCAN single point, with a search for lower electronic states, in the DFT code (108 atoms): 36 s on one H200.", "r²SCAN single point, with a search for lower electronic states, in the DFT code, 2 runs (108 to 148 atoms): 611 to 1,644 s each on 16 vCPUs (AMD EPYC, Intel Xeon).", "PBEsol stresses of the perfect crystal, for its lattice, in the DFT code (1 atoms): 6 s on 16 vCPUs (AMD EPYC).", "PBEsol single point, with a search for lower electronic states, in the DFT code (108 atoms): 27 s on one H200.", "PBEsol single point, with a search for lower electronic states, in the DFT code (108 atoms): 264 s on 8 vCPUs (AMD EPYC).", "RPBE stresses of the perfect crystal, for its lattice, in the DFT code (1 atoms): 5 s on 16 vCPUs (AMD EPYC).", "RPBE single point, with a search for lower electronic states, in the DFT code (108 atoms): 28 s on one H200.", "RPBE single point, with a search for lower electronic states, in the DFT code (108 atoms): 424 s on 8 vCPUs (AMD EPYC).", "r²SCAN relaxation, 11 runs (148 to 149 atoms): 505 to 2,352 s each on 16 vCPUs (AMD EPYC, Intel Xeon, Intel Xeon 6975P-C).", "r²SCAN single point, with a search for lower electronic states, in the DFT code, 10 runs (148 to 149 atoms): 49 to 107 s each on one H100.", "PBEsol single point, with a search for lower electronic states, in the DFT code, 5 runs (148 to 149 atoms): 32 to 47 s each on one H100.", "PBEsol single point, with a search for lower electronic states, in the DFT code (148 atoms): 1,036 s on 16 vCPUs (Intel Xeon 6975P-C).", "RPBE single point, with a search for lower electronic states, in the DFT code, 5 runs (148 to 149 atoms): 33 to 38 s each on one H100.", "RPBE single point, with a search for lower electronic states, in the DFT code (148 atoms): 984 s on 16 vCPUs (AMD EPYC).", "r²SCAN relaxation, 2 runs (148 to 149 atoms): 39 to 82 s each on one H100."]}